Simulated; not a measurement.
{"formula": "Zr3Co7Cu2", "space_group": "R-3m", "property": "electric field gradients and quadrupole couplings", "method": {"name": "r²SCAN", "program": "dft", "known_error": "In our tests on 74 crystals, none a known magnet or with a U, 83 quadrupole couplings lay typically 10% from the measured ones, but small ones can be far off, and in four salts with nearly degenerate d orbitals Fe's Mössbauer splittings were mostly 1.6 to 3 times too large."}, "notes": ["The gradients are for atoms at rest. Vzz is the tensor's principal value of largest size. A coupling is the size of eQVzz/h, for the isotope's tabulated quadrupole moment Q (Stone, IAEA, INDC(NDS)-0833, 2021). A site's number counts its element's sites in the structure's order.", "The gradients are those of the magnetic state, whose order, uneven filling of the orbitals or slight distortion can give a site a gradient or an asymmetry that the structure's symmetry forbids. Where it makes a site's atoms differ, the largest is given. An NQR line leaves out the hyperfine field of that order, which would split it.", "The remaining notes are on the crystal's structure and ground state.", "r²SCAN puts the magnetic metals Cr, Fe and Co too low in energy beside many of their compounds, so one that has been made can seem unstable, most of all where that element is among its competing phases.", "r²SCAN can give a metal moments that are too large, or that the real one lacks, and can choose the wrong order."], "values": {"sites": {"Zr1": {"Vzz_1e21_V_per_m2": 2.57, "asymmetry": 0.0, "isotope": "91Zr", "quadrupole_coupling_size_MHz": 10.9, "highest_NQR_line_MHz": 3.28}, "Zr2": {"Vzz_1e21_V_per_m2": -1.39, "asymmetry": 0.0, "isotope": "91Zr", "quadrupole_coupling_size_MHz": 5.91, "highest_NQR_line_MHz": 1.77}, "Co1": {"Vzz_1e21_V_per_m2": -3.13, "asymmetry": 0.0, "isotope": "59Co", "quadrupole_coupling_size_MHz": 31.8, "highest_NQR_line_MHz": 6.81}, "Co2": {"Vzz_1e21_V_per_m2": -1.63, "asymmetry": 0.49, "isotope": "59Co", "quadrupole_coupling_size_MHz": 16.5, "highest_NQR_line_MHz": 3.46}, "Cu": {"Vzz_1e21_V_per_m2": -5.22, "asymmetry": 0.0, "Vzz_axis": "along c", "isotope": "63Cu", "quadrupole_coupling_size_MHz": 27.8, "highest_NQR_line_MHz": 13.9}}}, "structure": {"cell": {"a": 4.771, "c": 24.684}, "sites": [["Zr", "3a", 0, 0, 0], ["Zr", "6c", 0, 0, 0.1381], ["Co", "3b", 0, 0, 0.5], ["Co", "18h", 0.1659, 0.8341, 0.2506], ["Cu", "6c", 0, 0, 0.3336]], "relaxed_in": "r²SCAN", "starting_structure": "a calculated one from the Alexandria database"}, "ground_state": {"method": "r²SCAN", "program": "dft", "energy_above_hull_meV_per_atom": 60, "magnetic_order": "ferrimagnetic"}, "notes_on_the_results": {"notes": ["By Löwdin's projections, Cu's d orbitals hold 9.67 electrons, and dxy + dx²−y² − (dxz + dyz)/2 − dz² is +0.01, with z along the axis of Vzz. These counts move charge from anions to cations, so they compare only between sites with like neighbours, and to about 0.03 electron. A positive imbalance makes Vzz more positive, but uneven p orbitals, which aren't counted, often outweigh it.", "At Zr1, Zr2, Co1 and Co2, a coarser mesh of k-points may change the gradient by up to a quarter, or by 0.04 × 10²¹ V/m² where it is small."]}, "run_times": {"this_property": ["r²SCAN single point with electric field gradients, 2 runs (12 atoms, spin-polarised): 39 s (1,323 k-points) and 62 s (578 k-points) on 16 vCPUs.", "r²SCAN single point (12 atoms, 578 k-points, spin-polarised): 30 s on 16 vCPUs (AMD EPYC).", "Together these used 35 vCPU-minutes."]}}